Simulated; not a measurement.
{"formula": "K4AuBr3", "space_group": "Cmmm", "property": "Bader charges", "method": {"name": "r²SCAN+rVV10, with Bader's analysis of the density", "program": "our DFT code", "known_error": "In our tests on over 100 crystals, our DFT code's and VASP's mean charges of an element differed by 0.01 e in the median, and by about 0.3 e at most, in perchlorates, where our DFT code's match a calculation with all the electrons."}, "notes": ["A Bader charge is not an oxidation state: in a salt it's usually smaller, and in an alloy it also counts how the atoms share the space.", "Our own script averages the atoms' charges, and gives any maximum of the density on a bond between two like atoms of a non-metal or metalloid to those atoms.", "The values leave out spin–orbit coupling.", "The remaining notes are on the crystal's structure and ground state.", "In our tests on compounds of Rh, Ir, Pd, Pt or Au with oxygen or a halogen, the gap in r²SCAN+rVV10 was typically 30 to 50% narrower than HSE06's, which may itself be too wide.", "With spin–orbit coupling a gap in r²SCAN+rVV10 is usually too narrow, so it needn't be nearer the real one than the gap without."], "structure": {"cell": {"a": 9.296, "b": 13.107, "c": 4.617}, "sites": [["K", "4g", 0.2471, 0, 0], ["K", "4j", 0, 0.2488, 0.5], ["Au", "2c", 0.5, 0, 0.5], ["Br", "2d", 0, 0, 0.5], ["Br", "4e", 0.25, 0.25, 0]], "relaxed_in": "r²SCAN+rVV10", "starting_structure": "a calculated one from the Alexandria database"}, "values": {"mean_charges_e": {"K": 0.83, "Au": -0.8, "Br": -0.84}, "mean_basin_volumes_Å3": {"K": 21.9, "Au": 50.9, "Br": 47.7}}, "ground_state": {"method": "r²SCAN+rVV10", "program": "our DFT code", "energy_above_hull_meV_per_atom": 37, "magnetic_order": "none"}, "run_times": {"this_property": ["Our DFT code, r²SCAN+rVV10 single point with Bader charges (8 atoms, 128 k-points): 17 s on 4 vCPUs (Intel Xeon)."]}}